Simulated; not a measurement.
{"formula": "YTa2B6", "space_group": "P6/mmm", "property": "Bader charges", "method": {"name": "r²SCAN, with Bader's analysis of the density", "program": "our DFT code", "known_error": "In our tests on over 100 crystals, our DFT code's and VASP's mean charges of an element differed by 0.01 e in the median, and by about 0.3 e at most, in perchlorates, where our DFT code's match a calculation with all the electrons."}, "notes": ["A Bader charge is not an oxidation state: in a salt it's usually smaller, and in an alloy it also counts how the atoms share the space.", "Our own script averages the atoms' charges, and gives any maximum of the density on a bond between two like atoms of a non-metal or metalloid to those atoms.", "Electrons between the atoms, as in an electride, count as an atom's unless the density has a maximum there.", "The values leave out spin–orbit coupling."], "structure": {"cell": {"a": 5.441, "c": 3.47}, "sites": [["Y", "1a", 0, 0, 0], ["Ta", "2c", "1/3", "2/3", 0], ["B", "6k", 0.3392, 0, 0.5]], "relaxed_in": "r²SCAN", "starting_structure": "a calculated one from the Alexandria database"}, "values": {"mean_charges_e": {"Y": 1.53, "Ta": 1.5, "B": -0.75}, "mean_basin_volumes_Å3": {"Y": 11.4, "Ta": 12.4, "B": 8.8}}, "ground_state": {"method": "r²SCAN", "program": "our DFT code", "energy_above_hull_meV_per_atom": 73, "magnetic_order": "none"}, "run_times": {"this_property": ["Our DFT code, r²SCAN single point with Bader charges (9 atoms, 1,134 k-points): 21 s on 4 vCPUs (AMD EPYC)."]}}